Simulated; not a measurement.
{"formula": "Ni3SnS4", "space_group": "C2", "property": "magnetic ground state among collinear orders", "method": {"name": "r²SCAN", "program": "dft", "known_error": "On metals of V to Ni other than oxides and halides in our tests, it told rightly whether a magnet has a net moment or is an antiferromagnet in 82 of 96, made strong magnets' net moments 14% too large on average, and gave moments to 13 of 22 that have no magnetic order. Its competing phases and elements may have used any of our builds. Put on one zero, their energies agreed within 0.13 meV per atom in nine of ten, but about one magnetic run in fifty ended in another state."}, "notes": ["The moments are spins alone, and a site's is that within a sphere whose radius is about 0.4 of its atom's shortest bond.", "A label such as Ni1 counts that element's sites, in the structure's order.", "The values with spin–orbit coupling rest on a further run, with no atom moved and the spins started along c. All the others leave it out.", "Plain r²SCAN's moments in the antiferromagnetic metals that we tested were about right where the measured ones are large, but 1 to 2 μB too high where those are about 2 μB or less. Plain r²SCAN also gives moments, small or large, to many metals that have no magnetic order."], "caution": "Some of these results are doubtful; see the notes after them.", "values": {"magnetic_order": "antiferromagnetic", "kind_of_order_is_decided_in_this_method": false, "net_moment_μB_per_formula_unit": 0.0, "site_moments_μB": {"Ni1": [0.8, -0.8], "Ni2": [0.87, -0.87], "S1": [0.09, -0.09], "S2": [0.05, -0.05]}, "with_spin_orbit": {"sizes_of_spin_moments_μB": {"Ni": 0.84}}, "without_it_on_the_same_k_points": {"sizes_of_spin_moments_μB": {"Ni": 0.85}}, "list_of_orders": [{"order": "the ground state's order (spins opposed in 1/4 of the Ni–Ni pairs at 3.68 Å, half at 3.70 Å, half at 6.36 Å and 3/4 at 6.40 Å)", "energy_meV_per_magnetic_atom": -4.0}, {"order": "spins opposed in half of the Ni–Ni pairs at 3.70 Å and half at 6.36 Å (0.5 μB on only 2/3 of the Ni)", "energy_meV_per_magnetic_atom": -3.8}, {"order": "spins opposed in half of the Ni–Ni pairs at 3.68 Å, none at 3.70 Å, all at 6.36 Å and half at 6.40 Å (0.5 μB on Ni)", "energy_meV_per_magnetic_atom": -3.4}, {"order": "spins opposed in all of the Ni–Ni pairs at 6.36 Å (0.4 μB on only 1/3 of the Ni)", "energy_meV_per_magnetic_atom": -1.7}, {"order": "spins opposed in all of the Ni–Ni pairs at 3.68 Å, none at 3.70 Å, none at 6.36 Å and all at 6.40 Å (0.2 μB on Ni)", "energy_meV_per_magnetic_atom": -0.8}, {"order": "no moments", "energy_meV_per_magnetic_atom": 0}]}, "structure": {"cell": {"a": 11.624, "b": 5.326, "c": 5.236, "beta": 116.05}, "sites": [["Ni", "2a", 0, 0, 0], ["Ni", "4c", 0.2389, 0.0097, 0.7422], ["Sn", "2b", 0, 0.5023, 0.5], ["S", "4c", 0.135, 0.7664, 0.9124], ["S", "4c", 0.1358, 0.2397, 0.3514]], "relaxed_in": "r²SCAN", "starting_structure": "a calculated one from the Open Quantum Materials Database"}, "ground_state": {"method": "r²SCAN", "program": "dft", "energy_above_hull_meV_per_atom": 92}, "notes_on_the_results": {"notes": ["By their coarse meshes of k-points, the list's energies can be several meV off.", "The crystal's relaxation began in space group I-42m with 8 atoms in the primitive cell, and didn't keep that symmetry.", "The magnetic order is undecided, since the lowest states are too close to rank with confidence. One of them has a net moment of 0.3 μB per formula unit, and the values are for another. Spins are parallel out to 3.58 Å, and opposed in all of the Ni1–Ni2 pairs at 3.65 Å and in none of the Ni2–Ni2 pairs at 3.72 Å. The spins form (001) layers 1.2 to 2.3 Å apart, three up and three down. In the usual tetragonal axes of the undistorted crystal, they are (101) layers. DFT often gives a metal weak moments that the real one lacks, so this one's may not be real.", "This is the lowest state found from 11 collinear starts. The list's distances and energies, per Ni, are from rougher runs with fewer k-points, on the structure relaxed from parallel spins. With the two compared states relaxed and with the full k-points, this state lies 13.7 meV per Ni below parallel spins. The list leaves out further states, from −1.3 up.", "The ground state's bands, in r²SCAN, touch or overlap only slightly, and that functional can close a real gap."]}}